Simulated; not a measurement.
{"formula": "Mg6GaAl2", "space_group": "C2/c", "property": "plasma frequency and Fermi velocity", "method": {"name": "r²SCAN", "program": "The DFT code and BoltzTraP2 26.3.1", "known_error": "In our tests on 28 metals, its plasma frequencies missed the measured ones by 13% in the median and were mostly too high, most of all in the magnets Fe and FeSn, at 1.7 and 2.6 times the measured."}, "notes": ["BoltzTraP2 interpolated the bands from 10020 irreducible k-points. The sums over the Fermi surface are at 300 K, without spin–orbit coupling. The plasma frequency is Drude's, unscreened. All electrons are taken to have one mean free path λ, which isn't calculated. Correlations that make electrons heavier are left out."], "structure": {"cell": {"a": 10.609, "b": 12.259, "c": 5.719, "beta": 96.46}, "sites": [["Mg", "8f", 0.0333, 0.2054, 0.0086], ["Mg", "8f", 0.1516, 0.4131, 0.7846], ["Mg", "8f", 0.2471, 0.3313, 0.2981], ["Ga", "4e", 0, 0.4024, 0.25], ["Al", "8f", 0.1122, 0.0135, 0.3855]], "relaxed_in": "r²SCAN", "starting_structure": "a calculated one from the Alexandria database"}, "values": {"plasma_frequency_eV": 5.13, "rms_fermi_velocity_1e5_m_per_s": 7.52, "resistivity_times_mean_free_path_1e-16_ohm_m2": 15.2, "lowest_plasma_frequency_eV": 4.4, "highest_plasma_frequency_eV": 5.79, "resistivity_times_mean_free_path_along_best_axis_1e-16_ohm_m2": 12.7, "resistivity_times_mean_free_path_along_worst_axis_1e-16_ohm_m2": 18.6}, "ground_state": {"method": "r²SCAN", "program": "dft", "energy_above_hull_meV_per_atom": 65, "magnetic_order": "none"}, "notes_on_the_results": {"notes": ["The plasma frequency is 5.79 eV at 8° from c, 5.11 along b and 4.40 at 8° from the normal to the bc plane, with a root mean square of 5.13. On their own k-mesh, these sums have 0.37 states per eV and atom at the Fermi level.", "The resistivity times λ is 12.7 × 10⁻¹⁶ Ω m² at 8° from c, 15.3 along b and 18.6 at 8° from the normal to the bc plane, with a harmonic mean of 15.2."]}, "run_times": {"this_property": ["r²SCAN single point with band energies, 17 runs (18 atoms, 128 k-points): from 10 s (bands at 63 k-points) to 80 s (bands at 1,790 k-points) on 16 vCPUs (AMD EPYC), summing to 12 min.", "BoltzTraP2, band interpolation and Boltzmann transport, 4 runs (18 atoms): from 5 s (7 bands, 63 irreducible k-points) to 10 s (8 bands, 1,269 irreducible k-points) on 4 vCPUs (Intel Xeon), summing to 27 s.", "BoltzTraP2, band interpolation and Boltzmann transport, 2 runs (18 atoms, 8 bands): 32 s (3,581 irreducible k-points) and 6.6 min (10,020 irreducible k-points) on 32 vCPUs (AMD EPYC).", "Together these used 7.1 vCPU-hours."]}}